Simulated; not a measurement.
{"material": "A free film of polar orthorhombic (Pca2₁) Hf0.5Zr0.5O2 with (010) faces, 6 layers of cations thick, at its crystal's own lattice, with 2 × (HF taken up) on each face of the cell", "series": ["A free film of polar orthorhombic (Pca2₁) Hf0.5Zr0.5O2 with (010) faces, 6 layers of cations thick, at its crystal's own lattice, with both faces ended alike. What changes is the ending.", "A free film of a compound in the phase polar orthorhombic (Pca2₁) with (010) faces, 6 layers of cations thick, at its crystal's own lattice, with 2 × (HF taken up) on each face of the cell. What changes is the compound.", "A free film of Hf0.5Zr0.5O2 with faces that come from the fluorite cube's {100}, 6 layers of cations thick, at its crystal's own lattice, with 2 × (HF taken up) on each face of the cell. What changes is the phase and its face.", "A free film of polar orthorhombic (Pca2₁) Hf0.5Zr0.5O2 with (010) faces, 6 layers of cations thick, at its crystal's own lattice, with n × (HF taken up) on each face of the cell. What changes is the number n."], "method": "Plane-wave PAW DFT in VASP 6.6.1, with static nuclei and a 600 eV cutoff, on a neutral periodic film of Hf6Zr6O24F4H4 with 14 Å of vacuum and a dipole correction. It was cut from the crystal's r²SCAN+rVV10 structure (indexed on a cell of 5.248, 5.039 and 5.061 Å at 90.0°, 90.2° and 90.0°), with a face of 5.061 × 5.248 Å at 90.2°. Hf and Zr fill alternate planes, which cross the film. Energies are on a 2×2 k-mesh that is shifted off Γ. Levels are on a 2×2 one with Γ, which can miss a band's edge, and so are HSE06's energies, as differences from r²SCAN+rVV10's. One-shot HSE06 is HSE06's energy and levels on r²SCAN+rVV10's orbitals, without self-consistency. There is no vibrational energy, substrate or electrode. The learned potential PET-MAD, with an electrostatic term of ours, relaxed 483 arrangements of a face on 1 cut of the crystal, with the inside held, and then 48 whole films. It also relaxed 13 starts made from the forms that like films take at another thickness or strain, in a smaller cell or in a like compound, or from its own with Hf and Zr exchanged. This film comes from such a start. With steps from PET-MAD, r²SCAN+rVV10 relaxed 7 structures, and this is the lowest that keeps the phase. The others ended +0.26, +0.35, +0.40, +0.43, +0.50 and +0.55 eV from it. No larger cell was searched, and no other phase unless this film or a like one fell into it. Every atom was free, with no symmetry. The other functionals' values are single points on that structure and on its crystal's. By our own marks, a film keeps its phase if at most a twentieth of its middle layers' bonds break, as few are new, and as vectors they lie within 0.35 Å of the crystal's on average. A bond that moves by over 1.2 Å counts as broken.", "known_errors": ["We have no measured energy for this sort of ending.", "The crystals' ionisation energies in HSE06, one-shot or self-consistent, against 9 from photoemission on oxides and GaN: 7% off on average (our mark is 10%), and 3 are too large in size; the changes between them are 71% off (mark 50%), and 24 of 27 go the right way. This missed our marks.", "A search with twice the effort, from another seed, found a lower form, by over 0.02 J/m², in 3 of 34 films with an ending or moved ions that keep their phase. The largest gain was 0.09 J/m², or 8% of their mean surface energy.", "The records give the forms so found, but a film with no such start may have missed as much.", "With hydrogen on the faces, the levels depend on which of several nearly tied arrangements is lowest. In 33 of our first 94 watered films with several forms, those within 0.1 eV of each other differed by over 0.5 eV in the vacuum's step, and by up to 1.9 eV, or 30% of an ionisation energy.", "In PBEsol, Quantum ESPRESSO's energies for each area differ from VASP's by 1.1% on average, in 82 of our bare films.", "On average over the 306 of our bare Hf0.5Zr0.5O2 films that had both, one-shot HSE06 differs from self-consistent HSE06 by 0.2% in the energy for each area, +0.05 eV (+0.6%) in the ionisation energy and +0.13 eV (+2.4%) in the gap."], "doubts": ["Some of these results are doubtful; see the notes after them."], "thickness_at_the_crystal's_density_nm": 1.51, "r²SCAN+rVV10_phase": "Of the 44 bonds that its middle has as cut, it has broken 0, and it has made 0 new. As vectors they lie 0.03 Å from the crystal's. The coordination there is 6.8. So it keeps its phase.", "energies": {"about": "The film's energy over that of its crystal and the gases, for the area of its two faces, so it's their mean. The cell takes up 4 HF, as free molecules at 0 K.", "surface_energy_J_per_m2": {"r²SCAN+rVV10": -0.942, "r²SCAN": -1.041, "PBEsol": -0.886, "LDA": -1.123, "one-shot HSE06": -0.904, "HSE06": -0.908}, "the_compound's_usual_phase": "monoclinic (P2₁/c)", "the_film's_energy_over_that_phase's_crystal_and_the_gases_meV_per_cation": {"r²SCAN+rVV10": -221.7, "r²SCAN": -233.0, "PBEsol": -189.6, "LDA": -267.1, "one-shot HSE06": -183.7, "HSE06": -184.5}, "its_own_crystal's_part_of_that_meV_per_cation": {"r²SCAN+rVV10": 38.7, "r²SCAN": 54.6, "PBEsol": 55.2, "LDA": 43.3, "one-shot HSE06": 66.1, "HSE06": 66.5}, "coverage": "7.53 × (HF taken up) per nm²", "energy_of_the_change_from_the_bare_film_eV": {"for": "each (HF taken up)", "r²SCAN+rVV10": -2.606, "r²SCAN": -2.489, "PBEsol": -2.23, "LDA": -2.609, "one-shot HSE06": -2.269, "HSE06": -2.269, "methods_agree_on_the_sign": "yes"}}, "r²SCAN+rVV10_stress": {"about": "The film's stress beyond its crystal's, as the mean of its two faces. It's positive where a face would shrink, and x is along the cell's first axis.", "surface_stress_N_per_m": {"xx": -0.02, "yy": -0.18, "xy": 0.06}}, "r²SCAN+rVV10_polarisation": {"cations'_mean_shift_against_the_anions_along_x_y_and_the_normal_A": {"in_the_crystal": [-0.288, 0.015, 0.0], "in_the_film's_middle": [-0.278, 0.016, 0.0]}, "about_that_shift": "The film's is the crystal's, plus the mean change in each middle cation's offset from the centre of the 8 anions that are its nearest in the unstrained crystal.", "that_shift_in_the_middle_along_the_crystal's_as_percent_of_it": 97}, "levels_eV": {"the_top's_vacuum_over_the_bottom's": {"r²SCAN+rVV10": 0.0, "r²SCAN": 0.0, "PBEsol": 0.0, "LDA": 0.0, "HSE06": 0.0}, "about_the_edges": "Against the vacuum beside each face. The film's own edges are its last filled and first empty levels, wherever in the film they lie. The crystal's edges are those of the bulk, placed by the mean potential at the middle layers' cations, so they leave out surface states and confinement.", "the_film's_own_edges": {"r²SCAN+rVV10": {"top": {"ionisation_energy": 6.87, "electron_affinity": 2.25}, "bottom": {"ionisation_energy": 6.86, "electron_affinity": 2.25}, "gap": 4.61}, "one-shot HSE06": {"top": {"ionisation_energy": 7.63, "electron_affinity": 1.77}, "bottom": {"ionisation_energy": 7.63, "electron_affinity": 1.76}, "gap": 5.86}, "HSE06": {"top": {"ionisation_energy": 7.63, "electron_affinity": 1.86}, "bottom": {"ionisation_energy": 7.63, "electron_affinity": 1.86}, "gap": 5.77}}, "the_crystal's_edges": {"r²SCAN+rVV10": {"top": {"ionisation_energy": 6.88, "electron_affinity": 2.31}, "bottom": {"ionisation_energy": 6.88, "electron_affinity": 2.3}, "gap": 4.57}, "one-shot HSE06": {"top": {"ionisation_energy": 7.63, "electron_affinity": 1.84}, "bottom": {"ionisation_energy": 7.63, "electron_affinity": 1.84}, "gap": 5.8}, "HSE06": {"top": {"ionisation_energy": 7.64, "electron_affinity": 1.93}, "bottom": {"ionisation_energy": 7.64, "electron_affinity": 1.93}, "gap": 5.71}}, "change_in_the_crystal's_ionisation_energy_from_the_bare_film_as_the_faces'_mean": {"r²SCAN+rVV10": -0.84, "one-shot HSE06": -0.85, "HSE06": -0.83, "methods_agree_on_the_sign": "yes"}}, "r²SCAN+rVV10_structure": {"about": "Coordinations are Hoppe's effective ones, with their weighted bond lengths. An anion's charge is Bader's, with its hydrogens'. A face's anions are those down to 1.2 Å under its outer layer of cations.", "space_group_within_0.05_A": "Pc", "its_cut_leaves_two_like_faces": true, "the_crystal": {"coordination": 6.8, "bond_A": 2.139, "bader_charge_e": 2.67, "anions": ["4 O on 3 cations at 2.11 Å, -1.33 e", "4 O on 4 cations at 2.18 Å, -1.34 e"]}, "layers_of_cations_from_the_top": {"coordination": [6.9, 6.8, 6.8, 6.8, 6.8, 6.9], "bond_A": [2.123, 2.139, 2.138, 2.138, 2.139, 2.123], "bader_charge_e": [2.73, 2.67, 2.67, 2.67, 2.67, 2.73]}, "spacings_between_them_A": [2.682, 2.362, 2.693, 2.362, 2.682], "their_changes_from_the_crystal's_percent": [-0.5, 0.8, -0.1, 0.8, -0.5], "each_face's_anions_and_any_foreign_ones_inside": {"top": ["2 F on 2 cations at 2.16 Å, -0.78 e", "2 O on 3 cations at 2.09 Å, -1.31 e", "2 OH on 2 cations at 2.14 Å, -0.64 e"], "bottom": ["2 F on 2 cations at 2.16 Å, -0.78 e", "2 O on 3 cations at 2.09 Å, -1.31 e", "2 OH on 2 cations at 2.14 Å, -0.64 e"]}, "cell_A": [[5.061, 0.0, 0.0], [-0.019, 5.248, 0.0], [0.0, 0.0, 30.0]], "fractional_positions": {"H": "0.3327 0.4369 0.7674; 0.8303 0.0683 0.7674; 0.3326 0.9371 0.2326; 0.8302 0.5686 0.2326", "O": "0.9516 0.1872 0.7539; 0.4508 0.3161 0.7538; 0.5914 0.1445 0.6790; 0.0939 0.3529 0.6784; 0.0944 0.8578 0.6583; 0.5927 0.6374 0.6573; 0.9957 0.2338 0.5903; 0.4921 0.2735 0.5902; 0.4923 0.7726 0.5782; 0.9960 0.7344 0.5781; 0.6017 0.1314 0.5121; 0.1040 0.3642 0.5111; 0.1039 0.8643 0.4889; 0.6016 0.6315 0.4879; 0.9960 0.2345 0.4219; 0.4922 0.2726 0.4219; 0.4920 0.7736 0.4098; 0.9956 0.7338 0.4097; 0.5925 0.1376 0.3427; 0.0942 0.3579 0.3417; 0.0937 0.8530 0.3216; 0.5913 0.6447 0.3210; 0.4507 0.8164 0.2463; 0.9515 0.6875 0.2461", "F": "0.0479 0.7110 0.7430; 0.5429 0.7979 0.7423; 0.5429 0.2982 0.2577; 0.0479 0.2112 0.2570", "Hf": "0.2487 0.0342 0.7133; 0.2422 0.5332 0.6234; 0.2431 0.0344 0.5451; 0.2431 0.5345 0.4549; 0.2421 0.0332 0.3766; 0.2486 0.5343 0.2867", "Zr": "0.7515 0.4729 0.7127; 0.7427 0.9742 0.6239; 0.7438 0.4730 0.5447; 0.7437 0.9730 0.4553; 0.7426 0.4743 0.3761; 0.7515 0.9731 0.2873"}}, "notes_on_the_results": {"doubts": ["It lies on another cut of the crystal than the one that breaks the fewest bonds, on which it ended higher or left its phase. Like films may lie on either cut, and a difference between them can be mainly due to that.", "The bare film that its change counts from lies on another cut of the crystal, so that change includes rearranging the film from one cut to the other.", "The bare film that its change counts from is only metastable, 0.40 J/m² over one that has left the phase, in r²SCAN+rVV10."]}, "run_times": ["a crystal's r²SCAN+rVV10 relaxation in VASP, with steps from PET-MAD, 2 runs (12 atoms): 255 to 281 s each on 16 vCPUs (AMD EPYC, Intel Xeon).", "a search of the faces with the learned potential PET-MAD, 5 runs (36 to 44 atoms): 166 to 216 s each on 16 vCPUs (AMD EPYC, Intel Xeon).", "a film's r²SCAN+rVV10 relaxation in VASP, with steps from PET-MAD, 12 runs (36 to 44 atoms): 431 to 1,579 s each on 16 vCPUs (AMD EPYC, Intel Xeon).", "relaxations with the learned potential PET-MAD, 10 runs (36 to 44 atoms): 26 to 117 s each on 8 vCPUs (AMD EPYC, Intel Xeon).", "a film's single points in VASP, in r²SCAN+rVV10, r²SCAN, PBEsol and the LDA, with Bader's charges by critic2, 2 runs (36 to 44 atoms): 504 to 658 s each on 16 vCPUs (Intel Xeon).", "a film's one-shot HSE06 single point in VASP, after one in r²SCAN+rVV10, 2 runs (36 to 44 atoms): 392 to 453 s each on 16 vCPUs (AMD EPYC, Intel Xeon).", "a film's HSE06 single point in VASP, after one in r²SCAN+rVV10, 2 runs (36 to 44 atoms): 1,589 to 3,141 s each on 32 vCPUs (AMD EPYC, Intel Xeon).", "a crystal's single points in VASP, in r²SCAN+rVV10, r²SCAN, PBEsol and the LDA, with Bader's charges by critic2 (12 atoms): 218 s on 8 vCPUs (AMD EPYC).", "a crystal's one-shot HSE06 single point in VASP, after one in r²SCAN+rVV10, 3 runs (12 atoms): 122 to 210 s each on 8 vCPUs (AMD EPYC).", "a crystal's HSE06 single point in VASP, after one in r²SCAN+rVV10 (12 atoms): 890 s on 16 vCPUs (AMD EPYC).", "a crystal's single points in VASP, in r²SCAN+rVV10, r²SCAN, PBEsol and the LDA, with Bader's charges by critic2, 2 runs (12 atoms): 169 to 322 s each on 16 vCPUs (AMD EPYC).", "a crystal's HSE06 single point in VASP, after one in r²SCAN+rVV10, 2 runs (12 atoms): 929 to 1,161 s each on 32 vCPUs (AMD EPYC).", "a molecule's r²SCAN+rVV10 relaxation in VASP, and its single points in the other functionals (2 atoms): 496 s on 16 vCPUs (AMD EPYC)."]}